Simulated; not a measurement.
{"property": "capture of carriers at a defect's level", "host": "Hf₀.₅Zr₀.₅O₂ in hafnia's polar orthorhombic form, with Hf and Zr in alternate (001) planes", "formula": "HfZrO4", "space_group": "Pc", "defect": "Ta on a site of Hf next to a vacancy of O", "symbol": "Ta_Hf–v_O", "level": "(0/-1)", "lies_on": "site 4 of O's 4 kinds (2 Hf and 2 Zr at a mean 2.19 Å in the crystal)", "method": "Every value is calculated by DFT, and not measured, in our plane-wave PAW DFT code. Each is under its method's name: the screened hybrid HSE06; DD-r²SCAN, which is r²SCAN with a share of 1/ε∞ = 0.205 of unscreened exact exchange; the middle-range hybrid HISS; or plain r²SCAN, whose gap is too narrow. The cell has 144 sites, on r²SCAN's lattice, with one mean-value k-point and smooth cutoffs centred on 510 eV (HSE06 and HISS) and 540 eV (DD-r²SCAN and r²SCAN). Each charge's start came from a search of many sites, shapes and spins in r²SCAN and HSE06, on an earlier build. HSE06 relaxed those starts. To find two states that a downhill path joins, one charge's structure is then given the other charge and relaxed. Each method relaxed both states at those spins, and followed each along the line through the minima, with closed shells kept unpolarised. Lower electronic states were searched for at both minima's structures, and not at the other points. The points take a looser SCF tolerance than the default, which moved a test's energy by under 0.2 meV. Where the carrier leaves its orbital on the defect, the difference of the two curves is extended as a straight line. Levels have Kumagai and Oba's correction (Phys. Rev. B 89, 195205), and count from that method's own band edges. The ions beyond the cell are added, as a second vibration that a point charge displaces, to the relaxation energies, Huang–Rhys factors, light, barriers and cross-sections. Cross-sections follow Alkauskas, Yan and Van de Walle (Phys. Rev. B 90, 075202), on each method's anharmonic curves. All take HSE06's electron–phonon coupling with the bands within 26 meV of the edge, uncorrected for the cell's charge, and a point charge's Sommerfeld factor at HSE06's harmonic mean mass. That analysis is by our own code. There is no spin–orbit coupling, dispersion term, vibrational entropy or narrowing of the gap by vibrations.", "lab_check": {"result": "This kind missed most of the marks that were set before it was compared with measurements. Only its levels passed. The figures are HSE06's, mostly for Si, Ge and GaN, and no gate oxide or silicon nitride was checked.", "levels": "Passed in HSE06 and DD-r²SCAN, and missed in the other two. 55 of 57 were found, and missed by 0.13 eV on average (10% of the gap), and by up to 0.67. DD-r²SCAN's missed by 0.13, HISS's by 0.18 and r²SCAN's by 0.28. Differences within a host missed by 0.14 eV, which is 90% of their mean size, though those over 0.2 eV had the right sign in 93% of pairs. The only three in oxides (Ga₂O₃ and ZnO) were all about 0.4 eV too shallow (34 to 71% of their depth). HSE06's gaps of GaN and AlN are 8% too narrow, and the other hybrids' 5 to 16% too wide. Oxides' gaps may be further off.", "relaxation_energies": "Missed. 20 were too large by 0.17 eV on average (53% of the measured mean), as an offset and not a factor, and the other hybrids' were larger still. In GaN about 0.07 eV of that comes from how the measured ones are defined. Changes within a host were good to 28%, and those over 0.1 eV had the right sign in 96% of pairs. Ten phonon energies were 37% too low, largely as they leave out the ions beyond the cell.", "light": "Missed. All 16 energies were too low, by 0.45 eV on average (17%; DD-r²SCAN's missed by 12% and HISS's by 11%) and by up to 1.3 in ZnO, though changes over 0.2 eV within a host all had the right sign. Ten widths in GaN were within 11% on average, but their order was unreliable.", "cross_sections": "Missed badly. 30 of 44 got a value. The 16 that release under three times their relaxation energy were off by a median factor of 10, and by up to 10⁵. The other 14 were off by a median factor of about 6,000, and by up to 10¹⁰ or more, nearly all too low, as were all 7 at attractive centres.", "barriers": "Missed. The cross-sections' own had a value for only 11, which missed by 0.02 eV on average, or as much as their size. Of the 16 classical barriers on the curves, 8 were under 0.1 eV, and the rest were 0.12 to 2.3 eV. So a high barrier or a small cross-section here doesn't show that the real capture is slow."}, "known_error": "A random sample, of 69 levels of 25 defects, was repeated in HSE06 in a cell about twice as large, at one k-point. In gaps over 2 eV the levels moved by 0.3% of the gap on average, the relaxation energies by 1.5% of their mean and the barriers by 5% of theirs. In narrower gaps those were 1.3%, 7% and 27%, the last mostly in a few cases. Cross-sections typically moved under twofold, but at worst by over 10⁵ (in Ge). By the later, fuller set of those repeats, about one in nine distances between the minima, and one in seven Huang–Rhys factors, moved by 10% or more. Searching 26 crossings in all coordinates changed their barriers by about 20% of their mean, and lowered 5 by over 0.1 eV. In a small cell, VASP's HSE06 repeated 172 sums of the two relaxation energies to 0.3% of their mean in the wider gaps, and to 0.5% in the narrower. In one more it ended in another electronic state, and was 55% higher. A barrier that rests on an extended curve is rough. Searching 61 defects again, with three times the random moves, found a lower state at 7 of their 183 stable charges (4%).", "definitions": "Q is the mass-weighted distance along the straight line from the higher charge's minimum (x = 0) to the lower's (x = 1). A charge's relaxation energy is its energy at the other's structure above its own minimum. Its phonon energy is from the cell's curvature along Q about that minimum, and its Huang–Rhys factor counts the phonons in its relaxation. A barrier on the curves is the least classical energy at which the two states meet, with the carrier at its band's edge. Tunnelling or a crossing off the line can make a real activation energy far lower, and a repulsive centre's field adds to it. Marcus's is (released − λ)²/4λ, for the mean relaxation energy λ, where the two are within twofold. A capture is inverted if it releases more than the final charge's relaxation energy. Light's energies are vertical ones, between the level and that band's edge. They're given where they lie in the gap and both charges keep the carrier on the defect, and don't show that it glows. A width is at half height, for a Gaussian. It takes one vibration along the line for all those in the cell, and so is narrower than they would give wherever soft and stiff ones both take part. A cross-section is for direct capture by many phonons alone, into one final structure, and is the coefficient over √(3kT/m), with the density-of-states mass. It leaves out capture through excited or hydrogen-like states, other vibrations, Auger capture and light, so a real one can be far larger. The carrier is taken to be in its band, though many oxides trap holes by themselves. A host's atom between the sites, with an empty site beside it, has sometimes just swung aside by about 1 Å, with its bonds whole. A small v is a vacancy.", "notes_with_values_in_HSE06_unless_they_name_another_method": ["In this host HSE06 traps a hole with no defect, about 0.35 eV from its band's edge. So a defect binds one only by as much as its level is deeper than that.", "Some of these results are doubtful; see the notes after them."], "band_gap_eV": {"HSE06": 5.62, "DD-r²SCAN": 6.33, "HISS": 6.49, "r²SCAN": 4.47}, "level_above_valence_band_eV": {"HSE06": 4.77, "DD-r²SCAN": 5.21, "HISS": 5.52, "r²SCAN": 3.97}, "distance_between_the_minima_u½Å": {"HSE06": 3.07, "DD-r²SCAN": 3.05, "HISS": 3.27, "r²SCAN": 2.8}, "longest_move_of_an_atom_Å": {"HSE06": 0.18, "DD-r²SCAN": 0.17, "HISS": 0.19, "r²SCAN": 0.15}, "part_of_each_relaxation_energy_from_ions_beyond_the_cell_eV": 0.29, "states": [{"charge": 0, "net_spin_μB": 1, "structure_in_HSE06": "One Ta lies on a 7-fold site of Hf, with 6 O at 1.98 to 2.40 Å. A 4-fold site of O is empty, 2.07 Å from the Ta.", "relaxation_energy_eV": {"HSE06": 0.86, "DD-r²SCAN": 0.88, "HISS": 0.95, "r²SCAN": 0.77}, "phonon_energy_meV": {"HSE06": 22, "DD-r²SCAN": 23, "HISS": 22, "r²SCAN": 22}, "Huang_Rhys_factor": {"HSE06": 29.0, "DD-r²SCAN": 30.0, "HISS": 33.0, "r²SCAN": 25.0}}, {"charge": -1, "net_spin_μB": 0, "structure_in_HSE06": "One Ta lies 0.36 Å from a 7-fold site of Hf, with 6 O at 1.95 to 2.69 Å. A 4-fold site of O is empty, 1.91 Å from the Ta.", "relaxation_energy_eV": {"HSE06": 0.8, "DD-r²SCAN": 0.83, "HISS": 0.91, "r²SCAN": 0.67}, "phonon_energy_meV": {"HSE06": 23, "DD-r²SCAN": 24, "HISS": 24, "r²SCAN": 22}, "Huang_Rhys_factor": {"HSE06": 26.0, "DD-r²SCAN": 26.0, "HISS": 30.0, "r²SCAN": 21.0}}], "electron_capture": {"reaction": "Ta_Hf–v_O(0) + e⁻ → Ta_Hf–v_O(-1)", "centre": "neutral", "energy_released_eV": {"HSE06": 0.85, "DD-r²SCAN": 1.12, "HISS": 0.97, "r²SCAN": 0.5}, "barrier_on_the_curves_eV": {"HSE06": 0.0, "DD-r²SCAN": 0.03, "HISS": 0.0, "r²SCAN": 0.01}, "Marcus's_barrier_eV": {"HSE06": 0.0, "DD-r²SCAN": 0.02, "HISS": 0.0, "r²SCAN": 0.02}, "emitted_light_eV": {"HSE06": 0.06, "DD-r²SCAN": 0.29, "HISS": 0.07}, "absorbed_light_that_frees_the_carrier_eV": {"HSE06": 1.71, "DD-r²SCAN": 2.0, "HISS": 1.92, "r²SCAN": 1.26}, "direct_multiphonon_cross_section_at_300_K_cm²": {"HSE06": 5.6e-16, "DD-r²SCAN": 2.7e-16, "HISS": 5.9e-16, "r²SCAN": 3.1e-16}, "its_range_among_the_hybrids_in_decades": 0.3, "in_HSE06": {"coupling_eV_per_u½Å": 0.0042, "coupling_taken_at": "Ta_Hf–v_O(-1)", "Sommerfeld_factor_at_300_K": 1.0, "coefficient_at_300_K_cm³_per_s": 4.9e-09, "cross_section_cm²": {"150 K": 8.5e-16, "450 K": 4.2e-16}, "its_activation_energy_near_300_K_eV": -0.02}}, "hole_capture": {"reaction": "Ta_Hf–v_O(-1) + h⁺ → Ta_Hf–v_O(0)", "centre": "attractive", "energy_released_eV": {"HSE06": 4.77, "DD-r²SCAN": 5.21, "HISS": 5.52, "r²SCAN": 3.97}, "barrier_on_the_curves_eV": {"HSE06": "over 2.5", "DD-r²SCAN": "over 2.5", "HISS": "over 2.5", "r²SCAN": "over 2.5"}, "Marcus's_barrier_eV": {"HSE06": "over 2.5", "DD-r²SCAN": "over 2.5", "HISS": "over 2.5", "r²SCAN": "over 2.5"}, "emitted_light_eV": {"HSE06": 3.91, "DD-r²SCAN": 4.33, "HISS": 4.57, "r²SCAN": 3.2}, "its_width_at_0_K_eV": {"HSE06": 0.45, "DD-r²SCAN": 0.46, "HISS": 0.47, "r²SCAN": 0.44}, "absorbed_light_that_frees_the_carrier_eV": {"HSE06": 5.56, "DD-r²SCAN": 6.04, "HISS": 6.43}, "doubts_on_the_cross_section": "In HSE06 the capture releases over three times its relaxation energy, where one vibration gives far too little, and other routes usually take over. An attractive centre often captures much faster through its hydrogen-like states.", "direct_multiphonon_cross_section_at_300_K_cm²": {"HSE06": "under 1e-24", "DD-r²SCAN": "under 1e-24", "HISS": "under 1e-24", "r²SCAN": "under 1e-24"}, "in_HSE06": {"coupling_eV_per_u½Å": 0.0055, "coupling_taken_at": "Ta_Hf–v_O(0)", "Sommerfeld_factor_at_300_K": 9.0}}, "agreement_between_methods": {"the_level_lies": {"in the gap's upper half": "HSE06, DD-r²SCAN, HISS and r²SCAN"}, "the_lower_barrier_on_the_curves_is": {"the electron's": "HSE06, DD-r²SCAN, HISS and r²SCAN"}, "the_electron's_capture_is": {"inverted": "HSE06, DD-r²SCAN and HISS", "not inverted": "r²SCAN"}, "the_hole's_capture_is": {"inverted": "HSE06, DD-r²SCAN, HISS and r²SCAN"}, "range_of_λ_among_the_hybrids_as_percent_of_its_mean": 12}, "atoms_in_HSE06": {"orbital_that_takes_the_carrier": "By Löwdin's projections at x = 0.5 and one k-point, which can make like atoms differ, it has 49% on Ta1 (mostly d), 12% on Zr1 (mostly d), 11% on Zr2 (mostly d) and 8% on Hf1 (mostly d), and 2% on the half of the atoms that is furthest from the defect.", "bonds_and_near_distances_that_change_most_Å_from_0_to_-1": ["O6–Ta1 2.401 → 2.688", "Zr1–Ta1 3.227 → 3.039", "Hf1–Ta1 3.382 → 3.200", "Zr2–Ta1 3.366 → 3.225", "O4–Ta1 2.109 → 2.234", "O5–Zr3 3.069 → 2.945", "Zr2–O11 2.174 → 2.248", "O12–Zr3 2.316 → 2.375", "Hf1–O10 2.140 → 2.198"], "shortest_distances_between_a_vacancy's_neighbours_Å": ["Zr–Ta 3.23 → 3.04 (3.42 in the perfect crystal)", "Hf–Ta 3.38 → 3.20 (3.53 in the perfect crystal)", "Zr–Ta 3.37 → 3.23 (3.48 in the perfect crystal)", "Hf–Zr 3.41 → 3.31 (3.48 in the perfect crystal)", "Zr–Zr 3.56 → 3.53 (3.54 in the perfect crystal)", "Zr–Hf 3.91 → 3.84 (3.91 in the perfect crystal)"], "columns": "atom | place at x = 0, in Å from the defect's middle | move to x = 1, in Å | moments at x = 0 and 1, in μB | Bader charges likewise", "nearest_atoms": ["Ta1 | -0.56 0.66 -0.57 | 0.13 -0.04 0.11 | 0.61 0.00 | 2.10 1.73", "O1 | -0.16 1.66 1.09 | 0.00 0.01 0.07 | 0.01 0.00 | -1.36 -1.35", "O2 | 0.34 -0.66 -1.83 | -0.01 0.01 -0.01 | 0.02 0.00 | -1.40 -1.40", "O3 | -2.06 -0.25 0.57 | -0.03 0.02 -0.04 | 0.03 0.00 | -1.39 -1.38", "Hf1 | 1.94 -1.62 -0.68 | -0.03 0.06 0.04 | 0.02 0.00 | 2.60 2.54", "O4 | -1.55 2.35 -1.34 | 0.00 -0.02 0.01 | 0.02 0.00 | -1.36 -1.36", "Zr1 | 1.62 0.70 1.80 | 0.00 -0.02 -0.03 | 0.04 0.00 | 2.40 2.35", "O5 | 1.01 1.78 -1.48 | -0.01 0.06 -0.07 | 0.04 0.00 | -1.37 -1.37", "Zr2 | -1.07 -1.64 1.83 | 0.00 0.03 -0.05 | 0.09 0.00 | 2.56 2.44", "O6 | -2.27 -0.31 -1.96 | -0.10 -0.08 -0.07 | 0.01 0.00 | -1.37 -1.36", "O7 | 0.36 -0.65 3.03 | 0.02 -0.01 0.01 | 0.00 0.00 | -1.41 -1.41", "O8 | 3.18 -0.29 0.58 | 0.04 -0.03 0.01 | 0.00 0.00 | -1.40 -1.39", "O9 | 2.43 -2.60 1.14 | -0.01 0.01 0.02 | 0.00 0.00 | -1.38 -1.38", "Zr3 | -1.01 3.36 -3.17 | 0.00 -0.05 0.04 | 0.01 0.00 | 2.74 2.73", "O10 | 3.67 -2.65 -1.40 | -0.01 0.01 0.00 | 0.00 0.00 | -1.37 -1.38", "O11 | -1.59 -2.65 3.68 | 0.00 0.01 0.03 | 0.00 0.00 | -1.38 -1.38", "O12 | 0.58 4.40 -4.49 | 0.01 0.01 0.00 | 0.00 0.00 | -1.39 -1.39"]}, "curves_in_HSE06": {"columns": "x | Q in u½Å | the cell's energy in eV above its own minimum, of Ta_Hf–v_O(0) | of Ta_Hf–v_O(-1). Brackets mark a point that the curve leaves out, as one charge's electrons are changing their state there or before it, and a dash one that wasn't obtained.", "points": ["-1.98 | -6.08 | 2.570 | –", "-1.51 | -4.64 | 1.434 | –", "-1.03 | -3.15 | 0.621 | (1.723)", "-0.50 | -1.54 | 0.141 | 1.054", "0.00 | 0.00 | 0.000 | 0.509", "0.25 | 0.77 | 0.035 | 0.298", "0.50 | 1.53 | 0.140 | 0.137", "0.75 | 2.30 | 0.319 | 0.035", "1.00 | 3.07 | 0.574 | 0.000", "1.50 | 4.60 | 1.327 | 0.157", "1.97 | 6.03 | 2.357 | 0.618", "2.43 | 7.45 | 3.712 | 1.414", "2.90 | 8.91 | 5.466 | 2.612"]}, "host_crystal": {"primitive_cell_Å": ["0.0000 5.0511 0.0000", "-0.0077 0.0000 5.0781", "5.2654 0.0000 -0.0080"], "supercell_matrix": [[-2, 1, -1], [1, -2, -1], [-1, -2, 1]], "nearest_image_Å": 12.5, "means_over_directions_in_r²SCAN": {"optical_permittivity": 4.88, "static_permittivity": 23.6, "mean_longitudinal_optical_phonon_meV": 83}, "masses_of_one_band_and_valley_in_HSE06": {"electron": {"density_of_states": 1.8, "harmonic_mean": 1.8}, "hole": {"density_of_states": 2.5, "harmonic_mean": 1.7}}}, "notes_on_the_results": {"notes_with_values_in_HSE06_unless_they_name_another_method": ["This Ta_Hf–v_O(0) lies 0.07 eV above the lowest that was found at that charge, which lies on site 3 of O's 4 kinds (2 Hf and 2 Zr at a mean 2.19 Å in the crystal). The level between the two charges' lowest states, which needs a change of site, is at 4.84 eV from the valence band's edge."]}, "run_times": ["HSE06 relaxation and search for lower electronic states in our DFT code, 4 runs (143 atoms): 33 to 74 s each on one H100.", "HSE06 in our DFT code: both charges' relaxations, the points of both curves, and the searches for lower electronic states (143 atoms): 293 s on one H100.", "HSE06 relaxation of the perfect supercell, and band edges in the primitive cell, in our DFT code (144 atoms): 24 s on one H200.", "HSE06 electron–phonon couplings with the band edges in our DFT code (143 atoms): 146 s on one H100.", "DD-r²SCAN in our DFT code: both charges' relaxations, the points of both curves, and the searches for lower electronic states (143 atoms): 449 s on one H100.", "DD-r²SCAN relaxation of the perfect supercell, and band edges in the primitive cell, in our DFT code (144 atoms): 24 s on one H200.", "HISS in our DFT code: both charges' relaxations, the points of both curves, and the searches for lower electronic states (143 atoms): 383 s on one H100.", "HISS relaxation of the perfect supercell, and band edges in the primitive cell, in our DFT code (144 atoms): 34 s on one H200.", "r²SCAN in our DFT code: both charges' relaxations, the points of both curves, and the searches for lower electronic states (143 atoms): 1,590 s on 32 vCPUs (AMD EPYC 9755).", "r²SCAN relaxation of the perfect supercell, and band edges in the primitive cell, in our DFT code (144 atoms): 17 s on 32 vCPUs (AMD EPYC)."]}